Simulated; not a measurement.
{"formula": "Li2BaNb2O7", "space_group": "C2/m", "property": "orbital make-up of the electronic states", "method": {"name": "r²SCAN, with Löwdin's projections of the states", "program": "our DFT code", "known_error": "In our tests on 61 crystals, our DFT code and VASP agreed within 0.05 eV on a centre and 1 point on a share nine times in ten, but another choice of orbitals often changes a share by 10 to 60% of itself, and typically moves a centre by 0.1 eV, or by 0.3 for an early metal's d and 0.7 for a metal's p."}, "notes": ["Our DFT code projects the states on free atoms' orbitals, made orthogonal by Löwdin's method, and our own script averages over energy, so counts and shares are approximate.", "A shell's centre is the mean energy of the middle 80% of its filled states, over all its element's atoms, and its marks are the means around their 10% and 90% points. Its count includes its share of the bonds, so a formally empty shell has one too.", "What a shell has below the lowest energy that is counted, as in the 2s bands of N, O and F, is left out, so its count can be short.", "Energies are from the valence-band top, and states are counted down to −12 eV, or −17 for Ba 5p. A shell may have gaps between its marks, so its centre is a mean and needn't be a level. Weight in a distant band can pull a mark far out, and the centre too.", "The shares of the highest filled and the lowest empty state are means over any states that are degenerate with them. Those within 0.3 eV can differ, since a flatter band nearby can outweigh that state.", "The rest of the states lies in shells that aren't named, such as most elements' outer s, or in no orbital, as between the atoms. Most metals' empty p shells aren't projected on, so their neighbours' counts and shares take in part of that weight.", "The empty d shell of Ba is projected on for the shares, and not for the counts.", "The d shell of Ba is wide enough to take in part of the neighbours' states, so its weight in the filled states can be too high.", "These states are calculated without spin–orbit coupling, which would split Ba 5p.", "The remaining notes are on the crystal's structure and ground state.", "The gap in r²SCAN is typically 20 to 30% too narrow, by our tests."], "structure": {"cell": {"a": 5.674, "b": 5.672, "c": 9.389, "beta": 107.26}, "sites": [["Li", "4g", 0, 0.2459, 0], ["Ba", "2c", 0, 0, 0.5], ["Nb", "4i", 0.395, 0, 0.2599], ["O", "2d", 0, 0.5, 0.5], ["O", "4i", 0.2766, 0, 0.0538], ["O", "8j", 0.1358, 0.2498, 0.2759]], "relaxed_in": "r²SCAN", "starting_structure": "a calculated one from the Alexandria database"}, "values": {"filled_shells": {"Ba 5p": {"electrons_per_atom": 5.9, "centre_eV": -10.02, "lower_mark_eV": -10.3, "upper_mark_eV": -8.0}, "Nb 4d": {"electrons_per_atom": 2.6, "centre_eV": -3.56, "lower_mark_eV": -4.9, "upper_mark_eV": -2.1}, "O 2p": {"electrons_per_atom": 5.0, "centre_eV": -2.1, "lower_mark_eV": -4.2, "upper_mark_eV": -0.5}}, "shares_within_0.3_eV_of_the_valence_band_top_percent": {"O 2p": 97, "Ba 5d": 1, "the rest": 2}, "shares_within_0.3_eV_of_the_conduction_band_bottom_percent": {"Nb 4d": 90, "O 2p": 8, "Ba 5d": 1, "the rest": 1}, "shares_of_the_highest_filled_state_percent": {"O 2p": 98, "the rest": 1}, "shares_of_the_lowest_empty_state_percent": {"Nb 4d": 91, "O 2p": 6, "Ba 5d": 2}}, "ground_state": {"method": "r²SCAN", "program": "our DFT code", "energy_above_hull_meV_per_atom": 18, "magnetic_order": "none"}, "notes_on_the_results": {"notes": ["The highest energy at which Ba 5p holds most of the states is −9.76 eV, and the next band begins 4.40 eV above that."]}, "run_times": {"this_property": ["Our DFT code, r²SCAN single point with density of states, 2 runs (12 atoms, 147 k-points, 1,372-point k-mesh for the density of states): 26 to 30 s each on 16 vCPUs (Intel Xeon).", "Of these, the runs added for the analysis of the shells (methods run: r²SCAN) used 6.9 vCPU-minutes.", "Of these, the runs added for the analysis of the band edges (methods run: r²SCAN) used 8.0 vCPU-minutes.", "A calculation may also rest on runs that weren't added for it."]}}